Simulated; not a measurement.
{"formula": "BaSi6ON8", "space_group": "Imm2", "property": "point defect", "of": {"defect": "Al on Si's site", "site": ["Si", "4d", 0, 0.339, 0.4615]}, "method": {"name": "HSE06 supercell at one k-point, with the atoms held where r²SCAN left them after a search in PBEsol, and corrected for its size", "program": "VASP 6.6.1, with our DFT code for the band gap and the permittivities, and pydefect 0.10.1 for the correction", "known_error": "Only two deep acceptors' levels were checked, which were 0.06 and 0.13 eV deeper than measured; it binds localised holes less deeply than our study in r²SCAN, by up to 2 eV in the widest gaps."}, "notes": ["Only the nearest neighbours are listed, so longer bonds may be left out.", "The remaining notes are on the crystal's structure and ground state.", "The gap in r²SCAN is typically 20 to 30% too narrow, by our tests."], "caution": "Some of these results are doubtful; see the notes after them.", "structure": {"cell": {"a": 8.12, "b": 9.717, "c": 4.841}, "sites": [["Ba", "2a", 0, 0, 0], ["Si", "4d", 0, 0.339, 0.4615], ["Si", "8e", 0.1959, 0.3406, 0.9653], ["O", "2b", 0, 0.5, 0.379], ["N", "4c", 0.2282, 0, 0.4356], ["N", "4d", 0, 0.3121, 0.8111], ["N", "8e", 0.1747, 0.2776, 0.3037]], "relaxed_in": "r²SCAN", "starting_structure": "a calculated one from the Materials Project"}, "values": {"host_band_gap_eV": 5.62, "stable_charges": [0, -1], "further_charges_may_be_stable": true, "transition_levels": [{"charges": "0/-1", "above_valence_band_eV": null, "below_conduction_band_eV": null}]}, "ground_state": {"method": "r²SCAN", "program": "our DFT code", "energy_above_hull_meV_per_atom": 0, "magnetic_order": "none"}, "notes_on_the_results": {"notes": ["Charges from +1 to −1 were calculated, in a supercell of 64 atoms whose images lie 9.5 Å apart. There, at one mean-value k-point, away from Γ, VASP relaxed seven defect structures with PBEsol, and then, with r²SCAN, the best at each charge that the defect held. A relaxation stops, often at its first step in the second functional, once it is predicted to gain under 4 meV more in the first or 8 meV in the second, and that gain is counted. One that runs out of steps may have up to 50 meV left. The size correction (after Kumagai and Oba) uses a static permittivity of 11.3 to 11.9 by axis. Of two sites it is on the one that is lowest at a charge of −1, by 0.11 eV in PBEsol. Its other charges were started only there, and on another site its levels may differ.", "VASP then ran HSE06 on two of the defect's structures and on the perfect cell, with the atoms held. Those are the states that were stable in r²SCAN or might become so, and the hybrid hasn't tested any other charge. The valence-band top is the perfect cell's highest level, moved by r²SCAN's step from its k-point to the true top, and the gap of 5.6 eV is HSE06's by our DFT code.", "As the Fermi level rises through the gap, the defect's charge goes from 0 to −1. (0/−1) isn't settled: at a charge of 0, the study in r²SCAN, with self-interaction taken out, traps its hole, and the hybrid binds it less than that study does, and by under 0.6 eV if at all, on a structure from that study. It isn't known whether the defect can turn positive.", "Counting from the valence-band top, the study from r²SCAN's energies, in the same gap, has (0/−1) at 0.90 eV. That study's energy at a charge of 0 isn't plain r²SCAN's, whose self-interaction tends to spread a carrier. The trapped hole's energy is taken from its orbital, as calculated in the same structure without that carrier.", "At a charge of −1, it has 1 O at 1.70 Å and 3 N at 1.81 Å, where Si had 1 O at 1.61 Å and 3 N at 1.72 Å.", "With self-interaction taken out, the study in r²SCAN traps a hole 0.90 eV from the valence-band top, at a charge of 0. Methods can differ by half an eV or more on such a carrier, even on one structure.", "These further numbers aren't settled. A state at a charge of 0 isn't counted, since a carrier is bound less than in r²SCAN with its self-interaction taken out. If it is counted, then by HSE06's own states, at 0 and −1, (0/−1) lies 0.53 eV above the valence-band top.", "No starting structure put a second hole into the first one's distortion, so a state with two may lie lower than any here, which would deepen its level or add one.", "HSE06 often makes so wide a gap too narrow, by a few tenths of an eV or, in the widest, by over 2 eV, so levels may lie further from one edge or both than is given, and one just inside the true gap may be missed."]}, "run_times": {"this_property": ["Our DFT code, r²SCAN single point (16 atoms, 45 k-points): 7 s on 4 vCPUs (AMD EPYC).", "Our DFT code, HSE06 single point with band energies (16 atoms, 32 k-points, bands at 3 k-points): 35 s on 16 vCPUs (AMD EPYC).", "Our DFT code, r²SCAN single point with band energies (16 atoms, 108 k-points, bands at 4 k-points): 18 s on 4 vCPUs (AMD EPYC).", "Our DFT code, r²SCAN DFPT Γ-point phonons, permittivity and Born charges with their ground state (16 atoms, 45 k-points, further k-points of its own for the field's response): 31 s on 16 vCPUs (AMD EPYC).", "pydefect, finite-size charge corrections, 13 runs: 1 to 3 s each on 4 vCPUs, summing to 27 s.", "Its runs, timed or not, include those on the perfect crystal, and the semilocal search for the defect's structures."]}}